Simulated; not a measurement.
{"formula": "MgMnI4", "space_group": "R-3m", "property": "Bader charges", "method": {"name": "r²SCAN+U+rVV10 (U = 1.7 eV on Mn), with Bader's analysis of the density", "program": "our DFT code", "known_error": "In our tests on over 100 crystals, our DFT code's and VASP's mean charges of an element differed by 0.01 e in the median, and by about 0.3 e at most, in perchlorates, where our DFT code's match a calculation with all the electrons."}, "notes": ["Sites are numbered by element in the order of the structure's list, and are given only where an element's atoms differ by 0.05 e or more.", "A Bader charge is not an oxidation state: in a salt it's usually smaller, and in an alloy it also counts how the atoms share the space.", "Our own script averages the atoms' charges, and gives any maximum of the density on a bond between two like atoms of a non-metal or metalloid to those atoms.", "The values leave out spin–orbit coupling.", "The remaining notes are on the crystal's structure and ground state.", "In our tests on five chlorides and bromides, the gap in r²SCAN with a U was up to 1.5 eV too narrow.", "With spin–orbit coupling a gap in r²SCAN+U+rVV10 is usually too narrow, so it needn't be nearer the real one than the gap without.", "r²SCAN+U+rVV10 can choose the wrong magnetic order, or give one to a crystal that really has none."], "caution": "The crystal's structure or ground state is in some doubt; see the notes after the results.", "values": {"mean_charges_e": {"Mg": 1.68, "Mn": 1.22, "I": -0.72}, "charges_of_unlike_sites_e": {"I1": -0.61, "I2": -0.84}, "mean_basin_volumes_Å3": {"Mg": 6.5, "Mn": 13.6, "I": 46.1}}, "structure": {"cell": {"a": 4.149, "c": 41.223}, "sites": [["Mg", "3a", 0, 0, 0], ["Mn", "3b", 0, 0, 0.5], ["I", "6c", 0, 0, 0.2071], ["I", "6c", 0, 0, 0.3739]], "relaxed_in": "r²SCAN+U+rVV10 (U = 1.7 eV on Mn)", "starting_structure": "a calculated one, made by putting other elements into a structure from the Materials Project or the Crystallography Open Database and relaxing it with the learned potential PET-OMat"}, "ground_state": {"method": "r²SCAN+U+rVV10", "program": "our DFT code", "energy_above_hull_meV_per_atom": 0, "magnetic_order": "ferromagnetic", "kind_of_order_is_decided_in_this_method": false}, "notes_on_the_results": {"notes": ["The remaining notes are on the crystal's structure and ground state.", "The magnetic order is undecided, since the lowest states are too close to rank with confidence."]}, "run_times": {"this_property": ["Our DFT code, r²SCAN+U+rVV10 single point with Bader charges (6 atoms, 200 k-points, spin-polarised): 89 s on 4 vCPUs (Intel Xeon)."]}}